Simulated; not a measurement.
{"formula": "ZnIn2Te4", "space_group": "I-4", "property": "surface energy and band edges", "of": {"face": "(1 1 0)", "terminations": ["Te, with ZnIn at 0.22 Å beneath it as cut", "Te, with In at 0.09 Å beneath it as cut"]}, "method": {"name": "r²SCAN+rVV10 on a slab", "program": "dft"}, "notes": ["The cut breaks 3.7 In–Te (2.81 Å) and 1.9 Zn–Te (2.66 Å) bonds per nm², for the two new faces together.", "The slab's two sides differ, so its energy and stress are their means, and any pair of numbers is in the order of the terminations.", "The slab is bare and stoichiometric. A learned potential (PET-OMat) chose its cut.", "The values leave out spin–orbit coupling.", "The remaining notes are on the crystal's structure and ground state.", "The gap in r²SCAN+rVV10 is typically 20 to 30% too narrow, by our tests.", "With spin–orbit coupling a gap in r²SCAN+rVV10 is usually too narrow, so it needn't be nearer the real one than the gap without."], "caution": "Some of these results are doubtful; see the notes after them.", "structure": {"cell": {"a": 6.157, "c": 12.335}, "sites": [["Zn", "2a", 0, 0, 0], ["In", "2b", 0, 0, 0.5], ["In", "2c", 0, 0.5, 0.25], ["Te", "8g", 0.2134, 0.2648, 0.8676]], "relaxed_in": "r²SCAN+rVV10", "starting_structure": "a calculated one from the Materials Project", "slab": {"atoms": 42, "thickness_A": 26.1, "surface_cell": {"a": 7.55, "b": 7.55, "gamma": 109.6}}}, "values": {"mean_surface_energy_J_per_m2": null, "ionisation_energy_eV": null, "electron_affinity_eV": null}, "ground_state": {"method": "r²SCAN+rVV10", "program": "dft", "energy_above_hull_meV_per_atom": 0, "magnetic_order": "none"}, "notes_on_the_results": {"notes": ["As cut, the slab has an electric field inside, from a polar cut or from charge that passes between its sides, and it wasn't relaxed. Another termination of this face needn't have one. Such a field tilts a slab's levels, and makes its energy depend on its thickness. So its figures are unreliable, and none is given as a value."], "on_the_method": {"known_error": "None applies, since it gives no value."}}, "run_times": {"this_property": ["The learned potential PET-OMat, first guess at the structure, which DFT may not use (7 atoms): 10 s on 4 vCPUs (AMD EPYC).", "The learned potential PET-OMat, screening and relaxations of candidate slabs, 5 runs (at most 128 atoms): from 51 s (1 face) to 4.1 min (14 faces) on 16 vCPUs, summing to 9.1 min.", "r²SCAN+rVV10 single point, 27 runs: from 11 s (14 atoms, 32 k-points) to 7.9 min (84 atoms, 25 k-points, cell with vacuum) on 16 vCPUs, summing to 42 min.", "r²SCAN+rVV10 single point, 9 runs: from 4 s (7 atoms, 64 k-points) to 1.7 min (7 atoms, 960 k-points) on 4 vCPUs, summing to 5.0 min.", "r²SCAN+rVV10 relaxation in a fixed cell, 6 runs (cell with vacuum): from 31 s (28 atoms, 6 k-points, 5 steps) to 4.0 min (84 atoms, 4 k-points, 8 steps) on 16 vCPUs (AMD EPYC), summing to 10 min.", "r²SCAN+rVV10 single point with band energies, 3 runs (cell with vacuum): from 1.8 min (42 atoms, 8 k-points, bands at 14 k-points) to 6.7 min (84 atoms, 9 k-points, bands at 14 k-points) on 16 vCPUs (AMD EPYC), summing to 12 min.", "r²SCAN+rVV10 single point with band energies, 2 runs (7 atoms, bands at 1 k-point): 10 s (32 k-points) and 11 s (75 k-points) on 4 vCPUs (AMD EPYC).", "HSE06 single point with band energies (7 atoms, 75 k-points, bands at 3 k-points): 22 s on 16 vCPUs (AMD EPYC 9R45).", "HSE06 single point, 2 runs (cell with vacuum): 4.5 min (28 atoms, 2 k-points) and 55 min (42 atoms, 4 k-points) on 16 vCPUs (AMD EPYC).", "HSE06 single point (56 atoms, 4 k-points, cell with vacuum): 2.4 h on 32 vCPUs (Intel Xeon).", "Together these used 112 vCPU-hours.", "These runs were for 7 cuts of its faces together."]}}